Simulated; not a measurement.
{"formula": "LaBiCu2O2S2", "space_group": "P4mm", "property": "point defect", "of": {"defect": "Sn on Bi's site"}, "method": {"name": "HSE06 supercell at one k-point, with the atoms held where r²SCAN left them after a search in PBEsol, and corrected for its size", "program": "VASP 6.6.1, with our DFT code for the band gap and the permittivities, and pydefect 0.10.1 for the correction"}, "notes": ["Charges from +1 to −1 were calculated, in a supercell of 64 atoms whose images lie 11.1 Å apart. There, at one mean-value k-point, away from Γ, VASP relaxed eight defect structures with PBEsol, and then, with r²SCAN, the best at each charge that the defect held. A relaxation stops, often at its first step in the second functional, once it is predicted to gain under 4 meV more in the first or 8 meV in the second, and that gain is counted. One that runs out of steps may have up to 50 meV left. The size correction (after Kumagai and Oba) uses a static permittivity of 22 to 44 by axis.", "Only the nearest neighbours are listed, so longer bonds may be left out.", "A shallow level's depth isn't the hybrid's own, since the model takes its mass and permittivity from the study in r²SCAN.", "The remaining notes are on the crystal's structure and ground state.", "r²SCAN binds monovalent Cu in oxides too weakly against divalent Cu and the metal, by about 0.1 eV for each Cu atom in our test against measurement. So it makes Cu₂O unstable against CuO and Cu, though the real one is stable.", "The ground state's two gaps alone don't show whether spin–orbit coupling has inverted the bands.", "r²SCAN puts Cu's and Ag's filled d levels too high, so such a compound's gap is typically 0.6 to 1.1 eV too narrow, and can close.", "With spin–orbit coupling a gap in r²SCAN is usually too narrow, unless the bands are inverted, so it needn't be nearer the real one than the gap without."], "caution": "Some of these results are doubtful; see the notes after them.", "structure": {"cell": {"a": 3.924, "c": 8.579}, "sites": [["La", "1a", 0, 0, 0], ["Bi", "1b", 0.5, 0.5, 0.2965], ["Cu", "2c", 0.5, 0, 0.6567], ["O", "2c", 0.5, 0, 0.1614], ["S", "1a", 0, 0, 0.5071], ["S", "1b", 0.5, 0.5, 0.8286]], "relaxed_in": "r²SCAN", "starting_structure": "a calculated one from the Open Quantum Materials Database"}, "values": {"host_band_gap_eV": 1.42, "stable_charges": [0, -1], "transition_levels": [{"charges": "0/-1", "above_valence_band_eV": 0.02, "below_conduction_band_eV": 1.4, "kind": "shallow acceptor"}]}, "ground_state": {"method": "r²SCAN", "program": "our DFT code", "energy_above_hull_meV_per_atom": 2, "magnetic_order": "none"}, "notes_on_the_results": {"notes": ["VASP then ran HSE06 on two of the defect's structures and on the perfect cell, with the atoms held. Those are the states that were stable in r²SCAN or might become so, and the hybrid hasn't tested any other charge. The valence-band top is the perfect cell's highest level, moved by r²SCAN's step from its k-point to the true top, and the gap of 1.4 eV is HSE06's by our DFT code. These values leave out spin–orbit coupling, which narrows the ground state's gap by 0.22 eV.", "As the Fermi level rises through the gap, the defect's charge goes from 0 to −1. (0/−1) is shallow: no deeper state of its hole was found, and a hydrogen-like model with a calculated band mass of 2.1 free-electron masses binds it by roughly 0.023 eV. No positive state was found to be stable in the gap.", "Counting from the valence-band top, the study from r²SCAN's energies, in the same gap, has (0/−1) shallow, about 0.023 eV from the valence-band top by a hydrogen-like model.", "At a charge of −1, it has 4 O at 2.32 Å, where Bi had 4 O at 2.28 Å.", "In HSE06 some of the charge is in a band at a charge of 0, so that state is left out.", "These further numbers aren't settled. A state at a charge of 0 isn't counted, since some of the charge is in a band. If it is counted, then by HSE06's own states, at 0 and −1, (0/−1) lies 0.18 eV above the valence-band top. The energy of so spread a hole depends on the cell. At its one k-point, the perfect crystal's highest filled level lies 0.06 eV below the valence-band top, and the hole gains up to 0.12 eV by exchange with itself."], "on_the_method": {"known_error": "Twenty donors' levels were 0.13 eV from measured ones on average, but the eight deeper than 0.1 eV were 0.3 off and the worst 1.2."}}, "run_times": {"this_property": ["Our DFT code, r²SCAN single point, 2 runs (8 atoms): 11 s (64 k-points) and 16 s (294 k-points) on 4 vCPUs (Intel Xeon).", "Our DFT code, HSE06 single point (8 atoms, 128 k-points): 41 s on 16 vCPUs (Intel Xeon).", "Our DFT code, r²SCAN single point with band energies (8 atoms, 128 k-points, bands at 4 k-points): 11 s on 4 vCPUs (Intel Xeon).", "Our DFT code, r²SCAN DFPT Γ-point phonons, permittivity and Born charges with their ground state (8 atoms, 294 k-points, further k-points of its own for the field's response): 53 s on 16 vCPUs (AMD EPYC).", "pydefect, finite-size charge corrections, 8 runs: 2 to 3 s each on 4 vCPUs, summing to 18 s.", "Its runs, timed or not, include those on the perfect crystal, and the semilocal search for the defect's structures."]}}